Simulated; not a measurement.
{"formula": "NaNO2", "space_group": "Imm2", "property": "phonon spectrum", "method": {"name": "harmonic phonons by finite displacements in r²SCAN", "program": "The DFT code for the forces and phonopy 4.13 for the interpolation, with our own scripts for the force constants and sums", "known_error": "In our tests of r²SCAN on insulators without moments, the highest optical frequency at Γ, without any longitudinal shift, was typically 1.3% from the measured one (91 crystals) and the entropy at 298 K 1.2% (62), with nine in ten within about 6 and 4%, but one soft polar mode was 30% too low."}, "notes": ["The force constants are from frozen waves at 12 distinct wavevectors, on a superlattice that is at least 10 Å across.", "The LO–TO splitting is from Born charges and ε∞ found by perturbation theory with r²SCAN.", "The optical frequencies at Γ are without the shift of the longitudinal modes.", "The sums over the modes are given whether or not the crystal survives to each temperature, and leave out anharmonicity and thermal expansion.", "An instability between the calculated wavevectors could be missed, as could a weak one to a uniform strain.", "The Debye temperature is that of a Debye spectrum with the same mean frequency, and can lie far from the usual one, which rests on the sound waves.", "The dispersion's lines are in the reciprocal axes of the conventional cell, and run from Γ up to the wave that doubles the primitive cell. A point with * is interpolated, which is least sure for the lowest branches, and can make a real mode imaginary. At ζ = 0 the longitudinal modes have their shift for that direction.", "Wavevectors q are in the reciprocal axes of the conventional cell.", "The remaining notes are on the crystal's structure and ground state.", "The gap in r²SCAN is typically 20 to 30% too narrow, by our tests."], "structure": {"cell": {"a": 3.489, "b": 5.388, "c": 5.515}, "sites": [["Na", "2a", 0, 0, 0], ["N", "2a", 0, 0, 0.464], ["O", "4d", 0, 0.196, 0.5876]], "relaxed_in": "r²SCAN", "starting_structure": "a measured one from the Crystallography Open Database"}, "values": {"has_imaginary_modes": false, "highest_frequency_cm-1": 1385, "optical_frequencies_at_gamma_cm-1": [139, 167, 168, 212, 215, 250, 842, 1248, 1367], "highest_longitudinal_frequency_at_gamma_cm-1": 1385, "frequencies_at_zone_boundary_cm-1": {"q = (0, 1/2, 1/2)": [58, 124, 128, 152, 174, 178, 191, 237, 244, 842, 1320, 1367], "q = (1/2, 1/2, 0)": [87, 90, 154, 159, 177, 192, 206, 215, 271, 841, 1271, 1362], "q = (0, 0, 1)": [103, 104, 112, 147, 152, 172, 195, 222, 239, 843, 1317, 1366], "q = (1/2, 0, 1/2)": [114, 125, 140, 153, 168, 184, 197, 198, 298, 842, 1249, 1364]}, "dispersion_cm-1": {"(ζ, 0, 0)": {"ζ = 0": [0, 0, 0, 139, 168, 212, 214, 215, 288, 842, 1248, 1367], "ζ = 1/4*": [40, 56, 92, 156, 164, 203, 214, 226, 286, 842, 1242, 1365], "ζ = 1/2": [82, 112, 149, 150, 163, 190, 210, 221, 274, 842, 1249, 1363], "ζ = 3/4*": [118, 122, 130, 149, 154, 182, 188, 217, 256, 843, 1290, 1364], "ζ = 1": [103, 104, 112, 147, 152, 172, 195, 222, 239, 843, 1317, 1366]}, "(0, ζ, 0)": {"ζ = 0": [0, 0, 0, 139, 167, 177, 215, 250, 272, 842, 1367, 1385], "ζ = 1/4*": [32, 41, 88, 137, 172, 179, 215, 247, 256, 842, 1364, 1381], "ζ = 1/2": [62, 80, 131, 152, 178, 179, 213, 219, 240, 843, 1353, 1371], "ζ = 3/4*": [87, 114, 122, 142, 170, 176, 194, 220, 238, 843, 1330, 1366], "ζ = 1": [103, 104, 112, 147, 152, 172, 195, 222, 239, 843, 1317, 1366]}, "(0, 0, ζ)": {"ζ = 0": [0, 0, 0, 139, 167, 168, 212, 250, 283, 844, 1248, 1370], "ζ = 1/4*": [21, 38, 83, 135, 166, 167, 209, 252, 269, 844, 1258, 1369], "ζ = 1/2": [57, 71, 126, 151, 161, 170, 203, 231, 249, 844, 1282, 1368], "ζ = 3/4*": [91, 94, 116, 155, 168, 171, 198, 211, 243, 843, 1306, 1366], "ζ = 1": [103, 104, 112, 147, 152, 172, 195, 222, 239, 843, 1317, 1366]}}, "density_of_states": {"bin_width_cm-1": 100, "percent_of_modes": [10, 45, 21, 0, 0, 0, 0, 0, 8, 0, 0, 0, 6, 11]}, "mean_frequency_cm-1": 417, "mean_frequency_by_element_cm-1": {"Na": 175, "N": 654, "O": 419}, "debye_temperature_of_the_mean_frequency_K": 799, "widest_gap_cm-1": 543, "branch_groups": [{"branches": 9, "range_cm-1": [0, 298], "kinetic_energy_percent": {"O": 48, "Na": 33, "N": 19}}, {"branches": 1, "range_cm-1": [841, 844], "kinetic_energy_percent": {"O": 82, "N": 18}}, {"branches": 2, "range_cm-1": [1240, 1385], "kinetic_energy_percent": {"N": 57, "O": 43}}], "zero_point_energy_meV_per_atom": 77.5, "vibrational_free_energy_meV_per_atom": {"50 K": 77, "100 K": 75, "200 K": 61, "298 K": 39, "600 K": -62, "1000 K": -250}, "vibrational_entropy_J_per_K_mol_atoms": {"50 K": 2.0, "100 K": 7.7, "200 K": 17.8, "298 K": 24.8, "600 K": 38.9, "1000 K": 50.6}, "isochoric_heat_capacity_J_per_K_mol_atoms": {"50 K": 4.8, "100 K": 11.8, "200 K": 16.7, "298 K": 18.5, "600 K": 21.8, "1000 K": 23.5}, "isochoric_specific_heat_at_298_K_J_per_g_K": 1.07, "mean_on_site_force_constant_N_per_m": {"Na": 46, "N": 604, "O": 348}, "rms_displacement_along_one_axis_at_298_K_Å": {"Na": 0.144, "N": 0.143, "O": 0.155}, "rms_displacement_along_one_axis_at_0_K_Å": {"Na": 0.07, "N": 0.072, "O": 0.077}, "rms_displacement_by_axis_at_298_K_Å": {"Na": {"a": 0.158, "b": 0.134, "c": 0.138}, "N": {"a": 0.172, "b": 0.128, "c": 0.126}, "O": {"a": 0.181, "b": 0.124, "c": 0.153}}}, "measured": ["The measured highest Raman-active phonon that isn't an LO mode is 1327 cm⁻¹, at room temperature, by Raman scattering (Chen et al., arXiv:2511.01389, 2025).", "A measured frequency includes anharmonicity, which a harmonic one leaves out, and a mode that the measurement doesn't see can lie higher.", "Measured: Debye temperature 302 K (single crystal, calorimetric, specific heat below about 4 K).", "Measured: heat capacity 69 J/(mol K) (orthorhombic, 298 K).", "Measured: heat capacity 69 J/(mol K), or 17.2 J/(K·mol of atoms) (orthorhombic, 298 K).", "Measured: highest zone-centre phonon 1327 cm⁻¹ (powder, Raman).", "Measured: highest zone-centre phonon 1320 cm⁻¹ (ferroelectric, 298 K, nu1 internal mode, A1; only TO frequencies listed).", "Measured: standard entropy 104 J/(mol K) (298 K).", "Measured: standard entropy 103.8 J/(mol K) (298 K)."], "ground_state": {"method": "r²SCAN", "program": "dft", "energy_above_hull_meV_per_atom": 29, "magnetic_order": "none"}, "notes_on_the_results": {"notes": ["The zone's boundary is listed only where a wave doubles the cell. The softest mode there has 54% of its kinetic energy on O and 39% on Na, and moves the atoms mostly along a."]}, "run_times": {"this_property": ["r²SCAN single point, 35 runs: from 6 s (4 atoms, 384 k-points) to 12 s (8 atoms, 192 k-points) on 4 vCPUs (AMD EPYC), summing to 5.7 min.", "r²SCAN single point, 42 runs (16 atoms, 96 k-points): 6 to 10 s each on 16 vCPUs (AMD EPYC), summing to 5.3 min.", "r²SCAN DFPT permittivity and Born charges with their ground state (4 atoms, 180 k-points, further k-points of its own for the field's response): 9 s on 4 vCPUs (AMD EPYC).", "phonopy, phonon spectrum and thermal properties from given force constants (4 atoms): 2 s on 4 vCPUs (AMD EPYC).", "phonopy, phonon density of states from given force constants (4 atoms): 3 s on 4 vCPUs (AMD EPYC).", "phonopy, phonon dispersion from given force constants (4 atoms): 2 s on 4 vCPUs (AMD EPYC).", "Together these used 1.8 vCPU-hours."]}}